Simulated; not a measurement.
{"formula": "Ba4InBi", "space_group": "C2/c", "property": "plasma frequency and Fermi velocity", "method": {"name": "r²SCAN", "program": "The DFT code and BoltzTraP2 26.3.1", "known_error": "In our tests on 28 metals, its plasma frequencies missed the measured ones by 13% in the median and were mostly too high, most of all in the magnets Fe and FeSn, at 1.7 and 2.6 times the measured."}, "notes": ["BoltzTraP2 interpolated the bands from 16678 irreducible k-points. The sums over the Fermi surface are at 300 K, without spin–orbit coupling. The plasma frequency is Drude's, unscreened. All electrons are taken to have one mean free path λ, which isn't calculated. Correlations that make electrons heavier are left out.", "These are the figures of the magnetic order that is given, and can change much with that order."], "caution": "The crystal's structure or ground state is in some doubt; see the notes after the results.", "structure": {"cell": {"a": 11.088, "b": 15.8, "c": 7.957, "beta": 122.4}, "sites": [["Ba", "8f", 0.1229, 0.179, 0.0906], ["Ba", "8f", 0.1976, 0.4414, 0.2723], ["In", "4e", 0, 0.9994, 0.25], ["Bi", "4e", 0, 0.6348, 0.25]], "relaxed_in": "r²SCAN", "starting_structure": "a calculated one from the Alexandria database"}, "values": {"plasma_frequency_eV": 1.56, "rms_fermi_velocity_1e5_m_per_s": 3.47, "resistivity_times_mean_free_path_1e-16_ohm_m2": 78.9, "lowest_plasma_frequency_eV": 1.09, "highest_plasma_frequency_eV": 2.22, "resistivity_times_mean_free_path_along_best_axis_1e-16_ohm_m2": 44.5, "resistivity_times_mean_free_path_along_worst_axis_1e-16_ohm_m2": 129, "spin_polarisation_of_current_percent": 11}, "ground_state": {"method": "r²SCAN", "program": "dft", "energy_above_hull_meV_per_atom": 58, "magnetic_order": "ferromagnetic", "kind_of_order_is_decided_in_this_method": false}, "notes_on_the_results": {"notes": ["The plasma frequency is 2.22 eV at 6° from c and 1.09 across that direction, with a root mean square of 1.56.", "The resistivity times λ is 44.5 × 10⁻¹⁶ Ω m² at 7° from c, 128 along b and 129 at 7° from the normal to the bc plane, with a harmonic mean of 78.9.", "The mean plasma frequency is 1.16 eV for the majority spin and 1.04 eV for the minority spin, which add in squares. In these sums the two spins have 0.27 and 0.11 states per eV and atom, with root-mean-square velocities of 3.06 and 4.33 × 10⁵ m/s. With one relaxation time, the current's spin polarisation is 11%, in favour of the majority spin.", "The remaining notes are on the crystal's structure and ground state.", "The magnetic order is undecided, since a rougher run with opposed spins, which are slight within the atomic spheres, ended near or below parallel spins and wasn't followed up. DFT often gives a metal weak moments that the real one lacks, so this one's may not be real."]}, "run_times": {"this_property": ["r²SCAN single point with band energies, 34 runs (12 atoms, 175 k-points, spin-polarised): from 61 s (bands at 39 k-points) to 3.9 min (bands at 1,043 k-points) on 16 vCPUs (AMD EPYC), summing to 1.7 h.", "BoltzTraP2, band interpolation and Boltzmann transport, 5 runs (12 atoms, 14 bands): from 3 s (39 irreducible k-points) to 28 s (2,050 irreducible k-points) on 4 vCPUs (AMD EPYC), summing to 44 s.", "BoltzTraP2, band interpolation and Boltzmann transport, 2 runs (12 atoms, 14 bands): 83 s (6,014 irreducible k-points) and 13 min (16,678 irreducible k-points) on 32 vCPUs (AMD EPYC).", "Together these used 34 vCPU-hours."]}}